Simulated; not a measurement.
{"formula": "Na5Ce3O8", "space_group": "R-3m", "property": "magnetic ground state among collinear orders", "method": {"name": "r²SCAN+U (U = 1 eV on Ce)", "program": "dft", "known_error": "On oxides and halides of Ce and uranium we have tested it on only two measured magnets, which are too few to give its error."}, "notes": ["The moments are spins alone, and a site's is that within a sphere whose radius is about 0.4 of its atom's shortest bond.", "The polarisation is averaged over about 0.1 eV.", "The moment on Ce is the spin alone, without the orbital moment, which opposes the spin and is usually larger."], "caution": "Some of these results are doubtful; see the notes after them.", "structure": {"cell": {"a": 7, "c": 16.446}, "sites": [["Na", "3a", 0, 0, 0], ["Na", "3b", 0, 0, 0.5], ["Na", "9d", 0.5, 0, 0.5], ["Ce", "9e", 0.5, 0, 0], ["O", "6c", 0, 0, 0.2585], ["O", "18h", 0.1545, 0.8455, 0.595]], "relaxed_in": "r²SCAN+U (U = 1 eV on Ce)", "starting_structure": "a calculated one from the Alexandria database"}, "values": {"magnetic_order": "ferromagnetic", "kind_of_order_is_decided_in_this_method": false, "net_moment_μB_per_formula_unit": 1.0, "magnetisation_T": 0.05, "site_moments_μB": {"Ce": 0.33}, "spin_polarisation_at_fermi_level_percent": 100, "whole_band_gap_of_the_insulating_spin_eV": 3.47, "list_of_orders": [{"order": "parallel spins", "energy_meV_per_magnetic_atom": 0}, {"order": "spins opposed in none of the Ce–Ce pairs at 3.50 Å, all at 5.84 Å and none at 6.06 Å", "energy_meV_per_magnetic_atom": 0.1}, {"order": "spins opposed in 1/3 of the Ce–Ce pairs at 3.50 Å, 1/3 at 5.84 Å and 2/3 at 6.06 Å", "energy_meV_per_magnetic_atom": 5.2}, {"order": "spins opposed in 2/3 of the Ce–Ce pairs at 3.50 Å, 1/3 at 5.84 Å and 1/3 at 6.06 Å", "energy_meV_per_magnetic_atom": 13.1}]}, "ground_state": {"method": "r²SCAN+U", "program": "dft", "energy_above_hull_meV_per_atom": 32}, "notes_on_the_results": {"notes": ["By their coarse meshes of k-points, the list's energies can be several meV off.", "The magnetic order is undecided, since the lowest states are too close to rank with confidence. One of them has opposed spins and no net moment, and the values are for another.", "This is the lowest state found from seven collinear starts. The list's distances and energies, per Ce, are from rougher runs with fewer k-points, on the structure relaxed from parallel spins. With the full k-points, and relaxed only where that promised a gain, the best other state lies within 0.1 meV per Ce of it. The list leaves out further states, from +13.7 up.", "The electrons with a U may settle in several states, and this is the lowest that a search found in this cell.", "It is a half-metal, with its gap in the minority spin.", "The crystal comes out as a metal with its U, which suits insulators: a U favours moments, and an order of charges or orbitals that would open a gap can be missed."]}}